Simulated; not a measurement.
{"formula": "Hf3V8Al", "space_group": "R3m", "property": "relaxed structure and formation energy", "method": {"name": "r²SCAN", "program": "dft", "known_error": "On magnetic metals in our tests, it missed measured formation enthalpies by 0.08 eV per atom and volumes by 2% on average. Its competing phases and elements may have used any of our builds. Put on one zero, their energies agreed within 0.13 meV per atom in nine of ten, but about one magnetic run in fifty ended in another state."}, "notes": ["A learned potential took the relaxation's first steps, and DFT finished it. No distortion of lower symmetry was looked for, except any that an order of spins or orbitals brings, so the crystal may be unstable against one.", "The values with spin–orbit coupling rest on a further run, with no atom moved and the spins started along c. All the others leave it out.", "The hull is built from a list of measured and predicted phases of these elements, in the same method. Most of those were relaxed by a learned potential and then loosely by DFT, which in a few left the potential's cell as it was.", "In our tests the cohesive energies of 22 transition metals missed by 0.4 eV per atom on average, and a compound carries its elements' errors in proportion.", "The states at the Fermi level are averaged over about 0.1 eV.", "A label such as Hf1 counts that element's sites, in the structure's order.", "The formation energy is relative to hcp Hf, bcc V and fcc Al.", "Our list of phases has no other structure of this formula, so none was compared.", "r²SCAN can give a metal moments that are too large, or that the real one lacks, and can choose the wrong order."], "caution": "Some of these results are doubtful; see the notes after them.", "structure": {"cell": {"a": 5.163, "c": 25.293}, "sites": [["Hf", "3a", 0, 0, 0], ["Hf", "3a", 0, 0, 0.1244], ["Hf", "3a", 0, 0, 0.5004], ["V", "3a", 0, 0, 0.3136], ["V", "3a", 0, 0, 0.8108], ["V", "9b", 0.1638, 0.8362, 0.3952], ["V", "9b", 0.1652, 0.8348, 0.8957], ["Al", "3a", 0, 0, 0.6252]], "relaxed_in": "r²SCAN", "before_relaxation": {"source": "a calculated one from the Alexandria database", "space_group": "R3m", "cell": {"a": 5.129, "c": 25.229}, "sites": [["Hf", "3a", 0, 0, 0], ["Hf", "3a", 0, 0, 0.1254], ["Hf", "3a", 0, 0, 0.5016], ["V", "3a", 0, 0, 0.3136], ["V", "3a", 0, 0, 0.8129], ["V", "9b", 0.1631, 0.8369, 0.3958], ["V", "9b", 0.166, 0.834, 0.8974], ["Al", "3a", 0, 0, 0.6253]]}}, "values": {"formation_energy_eV_per_atom": -0.005, "energy_above_hull_meV_per_atom": 88, "cohesive_energy_eV_per_atom": 5.01, "band_gap_eV": 0.0, "states_at_fermi_level_per_eV_per_atom": 1.06, "unenhanced_sommerfeld_coefficient_mJ_per_K2_per_mol_of_atoms": 2.5, "density_g_per_cm3": 8.27, "volume_Å3_per_atom": 16.22, "magnetic_order": "ferrimagnetic", "kind_of_order_is_decided_in_this_method": false, "net_moment_μB_per_formula_unit": 0.85, "formation_energy_with_spin_orbit_eV_per_atom": -0.008, "band_gap_with_spin_orbit_eV": 0.0, "states_at_fermi_level_with_spin_orbit_per_eV_per_atom": 1.07, "dimensions_of_bonding": 3, "is_polar": true, "nearest_neighbours_Å": {"V–V": 2.53, "Hf–V": 3.02, "V–Al": 3.02}, "neighbours": {"Hf1": "12 V at 3.02 Å, 1 Hf at 3.15 Å and 3 Al at 3.16 Å", "Hf2": "12 V (3 at 3.02, 6 at 3.03 and 3 at 3.04 Å) and 4 Hf (1 at 3.15 and 3 at 3.17 Å)", "Hf3": "12 V (6 at 3.02 and 6 at 3.04 Å), 1 Al at 3.16 Å and 3 Hf at 3.17 Å", "V1": "6 V (3 at 2.53 and 3 at 2.61 Å), 3 Hf at 3.02 Å and 3 Al at 3.03 Å [icosahedron]", "V2": "6 V (3 at 2.57 and 3 at 2.61 Å) and 6 Hf (3 at 3.02 and 3 at 3.04 Å) [icosahedron]", "V3": "6 V at 2.53 to 2.63 Å, 5 Hf (2 at 3.02, 2 at 3.03 and 1 at 3.04 Å) and 1 Al at 3.02 Å [icosahedron]", "V4": "6 V (2 at 2.56, 2 at 2.60 and 2 at 2.61 Å), 4 Hf (3 at 3.02 and 1 at 3.04 Å) and 2 Al at 3.03 Å [icosahedron]", "Al": "12 V (3 at 3.02 and 9 at 3.03 Å) and 4 Hf at 3.16 Å"}, "lowest_mixture_of_other_formulas": [{"formula": "V", "share_of_atoms": 0.417}, {"formula": "V3Al", "space_group": "Fm-3m", "share_of_atoms": 0.333, "formation_energy_eV_per_atom": -0.278, "structure_is_from": "our own calculations"}, {"formula": "Hf", "share_of_atoms": 0.25}], "energy_above_that_mixture_meV_per_atom": 88}, "notes_on_the_results": {"notes": ["The magnetic order is undecided, since the lowest states are too close to rank with confidence.", "In its magnetic order, a distortion shifts atoms by up to 0.04 Å, which is averaged out in the structure that is given."]}, "run_times": {"relaxation_and_ground_state": ["The learned potential PET-OMat, first guess at the structure, which DFT may not use (12 atoms): 14 s on 4 vCPUs (AMD EPYC).", "r²SCAN single point (12 atoms, 49 k-points, spin-polarised): 3.9 min on 4 vCPUs (Intel Xeon).", "r²SCAN single point, 7 runs (12 atoms, 196 k-points, spin-polarised, light settings): 46 s to 10 min each on 16 vCPUs, summing to 27 min.", "r²SCAN relaxation, 3 runs (12 atoms): from 8 s (196 k-points, 6 steps) to 35 s (242 k-points, spin-polarised, 10 steps) on 16 vCPUs (AMD EPYC), summing to 76 s.", "r²SCAN single point, 7 runs (12 atoms, 196 k-points, light settings): from 19 s to 92 s (spin-polarised) on 4 vCPUs (Intel Xeon), summing to 7.1 min.", "r²SCAN single point, 36 runs (spin-polarised): from 10 s to 3.9 min (both of those: 12 atoms, 196 k-points, light settings) on 16 vCPUs, summing to 33 min.", "r²SCAN single point with band energies (12 atoms, 500 k-points, bands at 356 k-points, spin-polarised): 2.0 min on 16 vCPUs (Intel Xeon).", "r²SCAN single point with density of states (12 atoms, 108 k-points, 864-point k-mesh for the density of states, spin-polarised): 19 s on 16 vCPUs (AMD EPYC).", "r²SCAN+SOC single point with density of states (12 atoms, 108 k-points, 864-point k-mesh for the density of states): 3.9 min on 16 vCPUs (Intel Xeon).", "Together these used 19 vCPU-hours."]}}